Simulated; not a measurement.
{"formula": "InAlAs2", "space_group": "I-42d", "property": "core-level binding energy in X-ray photoemission", "of": {"line": "As 3d5/2"}, "method": {"name": "HSE06 without the valence electrons' spin–orbit coupling, with a core electron taken out of one atom in a supercell of 64 atoms, and the valence electrons relaxed (ΔSCF)", "program": "dft", "known_error": "In our tests without moments, this calculation in HSE06 put 15 measured lines of elements past Ti too low by 0.4 to 2.8 eV, so only differences between one element's crystals should be set against measurements."}, "notes": ["The hole leaves the supercell charged. The DFT code adds 0.18 eV for its periodic images, with the electrons' permittivity of 9.6 to 9.8 that it gives in r²SCAN.", "Counted from the valence band's top, an energy tells as much of that top as of the atom's charge, and a spectrum that is counted from the Fermi level would lie higher.", "The energies are the calculation's own, with no measured line to set their scale. In the supercell, the DFT code's search for a lower state of the electrons was off. Satellites, vibrations and surfaces are left out.", "The remaining notes are on the crystal's structure and ground state.", "The gap in r²SCAN+rVV10 is typically 20 to 30% too narrow, by our tests."], "values": {"binding_energy_from_the_valence_band_top_eV": 39.62, "counted_from": "the valence band's top"}, "structure": {"cell": {"a": 5.871, "c": 11.689}, "sites": [["In", "4a", 0, 0, 0], ["Al", "4b", 0, 0, 0.5], ["As", "8d", 0.2761, 0.25, 0.125]], "relaxed_in": "r²SCAN+rVV10", "starting_structure": "a calculated one from the Alexandria database"}, "ground_state": {"method": "r²SCAN+rVV10", "program": "dft", "energy_above_hull_meV_per_atom": 0, "magnetic_order": "none"}, "notes_on_the_results": {"notes": ["The same calculation in plain r²SCAN gives 40.70 eV. Part of that difference is the core's own, and alike in all of the element's crystals.", "The remaining notes are on the crystal's structure and ground state.", "An estimate puts this formula's other structure higher. It rests on a stored DFT result in the DFT code's r²SCAN, shifted by a fit to the scale of the DFT code's r²SCAN+rVV10. Only the shift depends on a structure that a learned potential relaxed."]}, "run_times": {"this_property": ["HSE06 single point (8 atoms, 72 k-points): 26 s on 16 vCPUs (AMD EPYC).", "r²SCAN DFPT permittivity and Born charges with their ground state (8 atoms, 5×5×5 k-mesh, 8×8×8 k-mesh for the density and further k-points of its own for the field's response): 38 s on 16 vCPUs (AMD EPYC).", "pydefect, image-charge correction: 3 s on 4 vCPUs (Intel Xeon).", "HSE06 ΔSCF core-level binding energy from a ground state and a spin-polarised core-hole run (64 atoms, 9 k-points): 89 min on 32 vCPUs (Intel Xeon).", "r²SCAN+rVV10 single point (8 atoms, 72 k-points): 6 s on 4 vCPUs (AMD EPYC).", "r²SCAN single point (8 atoms, 72 k-points): 8 s on 4 vCPUs (AMD EPYC).", "r²SCAN ΔSCF core-level binding energy from a ground state and a spin-polarised core-hole run (64 atoms, 9 k-points): 3.0 min on 16 vCPUs (AMD EPYC).", "Together these used 49 vCPU-hours."]}}